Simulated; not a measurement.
{"formula": "HfZr2C3", "space_group": "C2/m", "property": "plasma frequency and Fermi velocity", "method": {"name": "r²SCAN", "program": "The DFT code and BoltzTraP2 26.3.1", "known_error": "In our tests on 28 metals, its plasma frequencies missed the measured ones by 13% in the median and were mostly too high, most of all in the magnets Fe and FeSn, at 1.7 and 2.6 times the measured."}, "notes": ["BoltzTraP2 interpolated the bands from 1098 irreducible k-points. The sums over the Fermi surface are at 300 K, without spin–orbit coupling. The plasma frequency is Drude's, unscreened. All electrons are taken to have one mean free path λ, which isn't calculated. Correlations that make electrons heavier are left out."], "values": {"plasma_frequency_eV": 3.33, "rms_fermi_velocity_1e5_m_per_s": 6.59, "resistivity_times_mean_free_path_1e-16_ohm_m2": 31.2, "lowest_plasma_frequency_eV": 3.3, "highest_plasma_frequency_eV": 3.38, "resistivity_times_mean_free_path_along_best_axis_1e-16_ohm_m2": 30.8, "resistivity_times_mean_free_path_along_worst_axis_1e-16_ohm_m2": 31.6}, "structure": {"cell": {"a": 5.742, "b": 9.943, "c": 5.743, "beta": 109.49}, "sites": [["Hf", "4g", 0, 0.3333, 0], ["Zr", "2a", 0, 0, 0], ["Zr", "2d", 0, 0.5, 0.5], ["Zr", "4h", 0, 0.1666, 0.5], ["C", "4i", 0.2528, 0, 0.7525], ["C", "8j", 0.2499, 0.3323, 0.7526]], "relaxed_in": "r²SCAN", "starting_structure": "a calculated one from the Alexandria database"}, "ground_state": {"method": "r²SCAN", "program": "dft", "energy_above_hull_meV_per_atom": 3, "magnetic_order": "none"}, "notes_on_the_results": {"notes": ["The plasma frequency is 3.38 eV at 10° from [10−1], 3.33 along b and 3.30 at 10° from [101], with a root mean square of 3.33. On their own k-mesh, these sums have 0.13 states per eV and atom at the Fermi level.", "The resistivity times λ is 30.8 × 10⁻¹⁶ Ω m² at 10° from [10−1], 31.2 along b and 31.6 at 10° from [101], with a harmonic mean of 31.2."]}, "run_times": {"this_property": ["r²SCAN single point with band energies, 5 runs (12 atoms, 288 k-points): from 12 s (bands at 320 k-points) to 28 s (bands at 1,098 k-points) on 16 vCPUs, summing to 89 s.", "BoltzTraP2, band interpolation and Boltzmann transport, 3 runs (12 atoms, 6 bands): from 7 s (433 irreducible k-points) to 9 s (1,098 irreducible k-points) on 4 vCPUs (AMD EPYC), summing to 24 s.", "Together these used 25 vCPU-minutes."]}}